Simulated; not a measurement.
{"formula": "Sb", "space_group": "R-3m", "property": "dilute substitutional solute", "of": {"solute": "Al"}, "method": {"name": "r²SCAN+rVV10 supercell, relaxed in a fixed cell and corrected for its strain", "program": "dft", "known_error": "In pure non-magnetic metals, plain r²SCAN missed 22 measured heats of solution by 0.13 eV on average and up to 0.5, 32 changes of volume by 0.6 Å³ and up to 3.8, with transition metals' the worst, and 18 bindings with a vacancy by 0.07 eV and up to 0.2, and all three heats at saturation were 0.3 to 0.7 eV too high."}, "notes": ["One atom of Al took the place of one of Sb in a supercell of 50 atoms that repeats every 11.3 Å, and the atoms were relaxed in the fixed cell.", "No site between the atoms was calculated. Each relaxation kept its starting symmetry, so a lower form with less would have been missed. Zero-point motion and the entropy of vibrations are left out.", "The values leave out spin–orbit coupling."], "structure": {"cell": {"a": 4.327, "c": 11.343}, "sites": [["Sb", "6c", 0, 0, 0.2332]], "relaxed_in": "r²SCAN+rVV10", "starting_structure": "a measured one from the Crystallography Open Database"}, "values": {"replaces": "Sb", "heat_of_solution_from_its_element_eV": 0.29, "heat_of_solution_at_saturation_eV": 0.77, "change_of_volume_Å3_per_solute_atom": -13.8}, "ground_state": {"method": "r²SCAN+rVV10", "program": "dft", "energy_above_hull_meV_per_atom": 0, "magnetic_order": "none"}, "notes_on_the_results": {"notes": ["Its heat of solution is 0.29 eV, counted from fcc Al (space group Fm-3m). At saturation the heat is 0.77 eV, with a chemical potential, counted from the element at 0 K, of −0.47 eV for Al, in equilibrium with solid AlSb from the Materials Project. The higher that is, the less dissolves.", "Relaxing moves the nearest atoms: 6 Sb by 0.14 Å inwards on average. By the cell's stress and the host's bulk modulus, each atom of Al would shrink the crystal by 13.8 Å³, or 45% of a mean atom's volume. For the fixed cell's strain, 0.01 eV has been taken off its energy there. No moment was put on the solute."]}, "run_times": {"this_property": ["Choice of a supercell: 4 s on 16 vCPUs (Intel Xeon).", "r²SCAN+rVV10 single point, 3 runs (2 atoms, 3,125 k-points): 6 to 8 s each on 4 vCPUs (Intel Xeon), summing to 21 s.", "r²SCAN+rVV10 single point (50 atoms, 5×5×5 k-mesh): 73 s on 16 vCPUs (AMD EPYC).", "r²SCAN+rVV10 relaxation in a fixed cell, 2 runs (50 atoms, 3×3×3 k-mesh): 43 s (4 steps) and 64 s (6 steps) on 16 vCPUs (AMD EPYC).", "Together these used 50 vCPU-minutes.", "Its runs, timed or not, include those on the perfect crystal, but not any shared ones behind its elements' energies and its competing phases."]}}